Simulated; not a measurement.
{"formula": "BaLa3In4", "space_group": "Pmma", "property": "electric field gradients and quadrupole couplings", "method": {"name": "r²SCAN", "program": "dft", "known_error": "In our tests on 74 crystals, none a known magnet or with a U, 83 quadrupole couplings lay typically 10% from the measured ones, but small ones can be far off, and in four salts with nearly degenerate d orbitals Fe's Mössbauer splittings were mostly 1.6 to 3 times too large."}, "notes": ["The gradients are for atoms at rest. Vzz is the tensor's principal value of largest size. A coupling is the size of eQVzz/h, for the isotope's tabulated quadrupole moment Q (Stone, IAEA, INDC(NDS)-0833, 2021). A site's number counts its element's sites in the structure's order.", "Spin–orbit coupling is left out, which can move the gradients at and beside In. In our tests it moved some heavy elements' by next to nothing, and Bi's in Bi₂Se₃ by over half.", "The gradients are those of the magnetic state, whose order, uneven filling of the orbitals or slight distortion can give a site a gradient or an asymmetry that the structure's symmetry forbids. Where it makes a site's atoms differ, the largest is given. An NQR line leaves out the hyperfine field of that order, which would split it."], "caution": "Some of these results are doubtful; see the notes after them.", "structure": {"cell": {"a": 11.512, "b": 7.548, "c": 5.946}, "sites": [["Ba", "2a", 0, 0, 0], ["La", "2b", 0, 0.5, 0], ["La", "2e", 0.25, 0, 0.4201], ["La", "2f", 0.25, 0.5, 0.4025], ["In", "4h", 0, 0.2717, 0.5], ["In", "4k", 0.25, 0.2738, 0.8882]], "relaxed_in": "r²SCAN", "starting_structure": "a calculated one from the Alexandria database"}, "values": {"sites": {"Ba": {"Vzz_1e21_V_per_m2": -6.87, "asymmetry": 0.45, "isotope": "137Ba", "quadrupole_coupling_size_MHz": 39.2, "highest_NQR_line_MHz": 20.2}, "La1": {"Vzz_1e21_V_per_m2": -10.1, "asymmetry": 0.82, "isotope": "139La", "quadrupole_coupling_size_MHz": 50.2, "highest_NQR_line_MHz": 10.0}, "La2": {"Vzz_1e21_V_per_m2": -3.96, "asymmetry": 0.02, "isotope": "139La", "quadrupole_coupling_size_MHz": 19.7, "highest_NQR_line_MHz": 4.22}, "La3": {"Vzz_1e21_V_per_m2": 3.85, "asymmetry": 0.34, "isotope": "139La", "quadrupole_coupling_size_MHz": 19.2, "highest_NQR_line_MHz": 4.06}, "In1": {"Vzz_1e21_V_per_m2": -14.0, "asymmetry": 0.3, "Vzz_axis": "at 44° to its shortest bond (to La)", "isotope": "115In", "quadrupole_coupling_size_MHz": 261, "highest_NQR_line_MHz": 43.3}, "In2": {"Vzz_1e21_V_per_m2": 5.98, "asymmetry": 0.96, "Vzz_axis": "towards a neighbouring In", "isotope": "115In", "quadrupole_coupling_size_MHz": 112, "highest_NQR_line_MHz": 17.1}}}, "ground_state": {"method": "r²SCAN", "program": "dft", "energy_above_hull_meV_per_atom": 59, "magnetic_order": "antiferromagnetic", "kind_of_order_is_decided_in_this_method": false}, "notes_on_the_results": {"notes": ["By Löwdin's projections, In1's p orbital along the axis of Vzz holds 0.84 electrons, and the two across it 0.64 each on average; In2's p orbital along the axis of Vzz holds 0.66 electrons, and the two across it 0.74 each on average. These counts move charge from anions to cations, so they compare only between sites with like neighbours, and to about 0.03 electron. In our tests an imbalance of under 0.2 electron followed the gradient poorly.", "At Ba, La1, La2 and La3, a coarser mesh of k-points may change the gradient by up to a quarter, or by 0.04 × 10²¹ V/m² where it is small.", "Where the asymmetry is near 1, Vzz's sign and axis say little.", "The remaining notes are on the crystal's structure and ground state.", "The magnetic order is undecided, since the lowest states are too close to rank with confidence. Only some starts reach its moments, and DFT often gives such a metal moments that the real one lacks, so this one's may not be real."]}, "run_times": {"this_property": ["r²SCAN single point with electric field gradients, 2 runs (32 atoms, spin-polarised): 2.8 min (54 k-points) and 5.1 min (120 k-points) on 16 vCPUs (Intel Xeon).", "r²SCAN single point (32 atoms, 90 k-points, spin-polarised): 1.9 min on 16 vCPUs (AMD EPYC).", "Together these used 2.6 vCPU-hours."]}}